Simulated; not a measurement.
{"formula": "AuSn2Se", "space_group": "R-3m", "property": "Mössbauer parameters", "of": {"nucleus": "197Au"}, "method": {"name": "r²SCAN+rVV10", "program": "dft", "known_error": "Those of linear gold(I) were 11 to 38% too small, and those of square-planar gold(III) up to 1.9 mm/s off, most of all where the measured one is near zero."}, "notes": ["Spin–orbit coupling is left out, which can move the gradients at and beside Au and Sn. In our tests it moved some heavy elements' by next to nothing, and Bi's in Bi₂Se₃ by over half.", "The line was fitted to shifts from −1.47 to +2.45 mm/s, so one outside that range may be further off."], "structure": {"cell": {"a": 3.92, "c": 21.503}, "sites": [["Au", "3a", 0, 0, 0], ["Sn", "6c", 0, 0, 0.2547], ["Se", "3b", 0, 0, 0.5]], "relaxed_in": "r²SCAN+rVV10", "starting_structure": "a calculated one from the Alexandria database"}, "values": {"sites": {"Au": {"isomer_shift_mm_per_s": null, "quadrupole_splitting_mm_per_s": -1.73, "Vzz_1e21_V_per_m2": -16.3, "asymmetry": 0, "Vzz_axis": "along c"}}}, "ground_state": {"method": "r²SCAN+rVV10", "program": "dft", "energy_above_hull_meV_per_atom": 69, "magnetic_order": "none"}, "notes_on_the_results": {"notes": ["The parameters are for atoms at rest. Velocities are for the γ ray of 77.3 keV. The splitting has the sign of eQVzz, for the ground level's tabulated quadrupole moment Q of +547 mb (Stone, IAEA, INDC(NDS)-0833, 2021).", "At Au the isomer shift comes out as +5.58 mm/s.", "By Löwdin's projections in the DFT code, Au's d orbitals hold 9.62 electrons, and dxy + dx²−y² − (dxz + dyz)/2 − dz² is +0.03, with z along the axis of Vzz. These counts move charge from anions to cations, so they compare only between sites with like neighbours, and to about 0.03 electron. A positive imbalance makes Vzz more positive, but uneven p orbitals, which aren't counted, often outweigh it.", "The isomer shift is against a source in Pt, from the density at the nucleus by a straight line that is fitted to the measured shifts of 12 sites. It misses those by nearly a fifth of their range, so the shift isn't given as a value."]}, "run_times": {"this_property": ["r²SCAN+rVV10 single point with electric field gradients (4 atoms, 13,500 k-points): 3.5 min on 4 vCPUs (Intel Xeon).", "r²SCAN+rVV10 single point with electric field gradients on a coarser k-mesh as a check (4 atoms, 4,624 k-points): 82 s on 4 vCPUs (Intel Xeon).", "r²SCAN+rVV10 single point (4 atoms, 2,704 k-points): 33 s on 4 vCPUs (AMD EPYC).", "Together these used 22 vCPU-minutes."]}}